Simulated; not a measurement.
{"series": "On fluorides and fluorinated surfaces, AlCl(CH₃)₂ hands one Cl to a metal atom that has 2 already, and leaves with one of the surface's halogen atoms", "what_changes": "the surface", "about": "These values are gathered from the members' own records, and the series may have further members that aren't given here. A pair of members is compared in the methods that have both. The methods disagree on it if two put it in opposite orders, each by more than any stated margin, and it's otherwise too close to tell if one is within that margin. Signs are counted likewise. A percentage is null where the mean size is within the margin. Agreement between methods doesn't show that they're right.", "quantities": [{"quantity": "the barrier from the lowest earlier minimum on the surface to the saddle, in eV", "methods_and_checks": ["A model of a step in thermal atomic layer etching. Materials and reagents are varied systematically, so this pair needn't be a known or workable etch. A star marks what is bound to the surface. Each gas is the one written molecule, though some would condense or form dimers, as those of Al and Ga do strongly. Plane-wave PAW DFT on slabs in the DFT code, with no zero-point terms. A learned potential proposed the structures, r²SCAN+rVV10 converged them, and any other method is a single point on those. This sort missed our check against the temperatures at which chlorosilanes begin to exchange Cl for F on fluoride powders, which tests only an order. Over 14 cases, the path's highest point over the free reagent in r²SCAN+rVV10 put 16 of 22 like pairs (73%) in the measured order, where the mark was 75% and chance gives 50%. No other reagent or sort of surface was tested. Si(CH₃)₄, which doesn't react, lay above SiCl₄ on 5 of the 5 fluorides that have both values, where the mark was 5 of 6. No single step's measured barrier was found. RPBE has no dispersion term, so can put a state that dispersion binds, as it does a large adsorbed molecule, far too high. The methods' agreement is therefore also counted without it. A search with twice the effort and another seed led DFT to a highest saddle or a product over 0.1 eV lower in 8 of 28 repeated cases (by up to 1.19 eV), and to another sort of outcome in 3. On bare oxides alone, it found a lower one in 4 of 7. "], "members": [{"member": "GaF₃(01-12) at its fivefold site", "note": "F* + AlCl(CH₃)₂ → Cl* + AlF(CH₃)₂. Al goes to a terminal F that isn't bonded to that Ga atom. Once the gas had left, the ligand moved to another atom. The forms with several ligands are from one search alone. Its starting surface may be metastable. No saddle was found on its path, and the barrier is unknown."}, {"member": "HfF₄(100)", "note": "F* + AlCl(CH₃)₂ → Cl* + AlF(CH₃)₂. Al goes to a bridging F of the same Hf atom. The forms with several ligands are from one search alone. Its starting surface may be metastable. No path was found."}, {"member": "InF₃(01-12)", "note": "F* + AlCl(CH₃)₂ → Cl* + AlF(CH₃)₂. Al goes to a bridging F that isn't bonded to that In atom. Once the gas had left, the ligand moved to another atom. The forms with several ligands are from one search alone. Its starting surface may be metastable. The path rises with no saddle."}, {"member": "LaF₃(0001)", "note": "F* + AlCl(CH₃)₂ → Cl* + AlF(CH₃)₂. Al goes to a bridging F of the same La atom. The Al–F bond is already made at the path's start, and its forming may have a barrier. In r²SCAN+rVV10 this path's own products lie 0.9 eV above the saddle. In r²SCAN+rVV10 another proposed path, which the kept run didn't follow, has a saddle 0.2 eV lower. The forms with several ligands are from one search alone. Its own record lists a doubt. Its saddle is very loose, or another motion's.", "r²SCAN+rVV10": 0.61, "HSE06-D3(BJ)": 0.62, "rev-vdW-DF2": 0.54, "RPBE": 0.5, "ωB97M-V": 0.55}, {"member": "ScF₃(100) at its fivefold site", "note": "F* + AlCl(CH₃)₂ → Cl* + AlF(CH₃)₂. Al goes to a bridging F that isn't bonded to that Sc atom. In r²SCAN+rVV10 this path's own products lie 0.5 eV above the saddle. Other bonds have also changed by the path's end. Another bond has changed by its saddle, so its barrier may be partly another reaction's. In r²SCAN+rVV10 another proposed path, which the kept run didn't follow, has a saddle 1.2 eV lower. The forms with several ligands are from one search alone. Its starting surface may be metastable. Other bonds changed too, so its value isn't this step's."}, {"member": "fluorinated monoclinic HfO₂(-111), with 18.3 F per nm²", "note": "F* + AlCl(CH₃)₂ → Cl* + AlF(CH₃)₂. Al goes to a bridging F of the same Hf atom. The forms with several ligands are from one search alone. Before this step the metal atom has already moved 2.8 Å from its site. A path with no barrier was found."}, {"member": "fluorinated monoclinic ZrO₂(-111), with 18.0 F per nm²", "note": "F* + AlCl(CH₃)₂ → Cl* + AlF(CH₃)₂. Al goes to a bridging F that isn't bonded to that Zr atom. In r²SCAN+rVV10 this path's own products lie 0.8 eV above the saddle. Once the gas had left, the ligand moved to another atom. The forms with several ligands are from one search alone. Its starting surface may be metastable. Its own record lists a doubt.", "r²SCAN+rVV10": 0.79, "HSE06-D3(BJ)": 0.85, "rev-vdW-DF2": 0.76, "RPBE": 0.93, "ωB97M-V": 0.78}, {"member": "fluorinated α-Al₂O₃(0001), with 15.3 F per nm²", "note": "F* + AlCl(CH₃)₂ → Cl* + AlF(CH₃)₂. Al goes to a bridging F of the same Al atom. The path also pulls the metal atom from its site. In r²SCAN+rVV10 this path's own products lie 0.7 eV above the saddle. In r²SCAN+rVV10 another proposed path, which wasn't followed, has a saddle 0.4 eV lower. The forms with several ligands are from one search alone. Its own record lists a doubt.", "r²SCAN+rVV10": 1.53, "HSE06-D3(BJ)": 1.62, "rev-vdW-DF2": 1.51, "RPBE": 1.79, "ωB97M-V": 1.5}, {"member": "fluorinated β-Ga₂O₃(010), with 11.6 F per nm²", "note": "No reliable value was found."}, {"member": "α-AlF₃(01-12) at its fivefold site", "note": "F* + AlCl(CH₃)₂ → Cl* + AlF(CH₃)₂. Al goes to a bridging F that isn't bonded to that Al atom. The path starts after a move of one of the surface's F, whose barrier is unknown. In r²SCAN+rVV10 this path's own products lie 1.0 eV above the saddle. No path was converged up to one of its minima, so a higher saddle may lie there. Other bonds have also changed by the path's end. Another bond has changed by its saddle, so its barrier may be partly another reaction's. In r²SCAN+rVV10 another proposed path, which wasn't followed, has a saddle 0.7 eV lower. Once the gas had left, the ligand moved to another atom. The forms with several ligands are from one search alone. Its starting surface may be metastable. Other bonds changed too, so its value isn't this step's."}, {"member": "α-AlF₃(01-12) at its sixfold site", "note": "F* + AlCl(CH₃)₂ → Cl* + AlF(CH₃)₂. Al goes to a terminal F that isn't bonded to that Al atom. Once the gas had left, the ligand moved to another atom. The forms with several ligands are from one search alone. Its starting surface may be metastable. No saddle was found on its path, and the barrier is unknown."}, {"member": "α-AlF₃(01-12) with one added AlF₃ unit", "note": "F* + AlCl(CH₃)₂ → Cl* + AlF(CH₃)₂. Al goes to a bridging F of the same Al atom. The forms with several ligands are from one search alone. Its starting surface may be metastable. No path was found."}, {"member": "β-ZrF₄(100)", "note": "No reliable value was found."}, {"member": "β-ZrF₄(100) with one added ZrF₄ unit", "note": "No reliable value was found."}], "agreement": {"margin": 0.03, "all methods but RPBE": {"on_each_member's_sign": {"agree": 3, "disagree": 0}, "on_each_pair's_order": {"agree": 3, "disagree": 0}}, "all methods": {"on_each_member's_sign": {"agree": 3, "disagree": 0}, "on_each_pair's_order": {"agree": 3, "disagree": 0}}, "HSE06-D3(BJ) against r²SCAN+rVV10": {"on_each_member's_sign": {"agree": 3, "disagree": 0}, "on_each_pair's_order": {"agree": 3, "disagree": 0}, "mean_difference": 0.0533, "mean_absolute_difference_as_percent_of_the_mean_size": 5.5, "mean_absolute_difference_in_changes_between_members_as_percent_of_their_mean_size": 8.7}, "rev-vdW-DF2 against r²SCAN+rVV10": {"on_each_member's_sign": {"agree": 3, "disagree": 0}, "on_each_pair's_order": {"agree": 3, "disagree": 0}, "mean_difference": -0.04, "mean_absolute_difference_as_percent_of_the_mean_size": 4.1, "mean_absolute_difference_in_changes_between_members_as_percent_of_their_mean_size": 5.4}, "ωB97M-V against r²SCAN+rVV10": {"on_each_member's_sign": {"agree": 3, "disagree": 0}, "on_each_pair's_order": {"agree": 3, "disagree": 0}, "mean_difference": -0.0333, "mean_absolute_difference_as_percent_of_the_mean_size": 3.4, "mean_absolute_difference_in_changes_between_members_as_percent_of_their_mean_size": 5.4}, "RPBE against r²SCAN+rVV10": {"on_each_member's_sign": {"agree": 3, "disagree": 0}, "on_each_pair's_order": {"agree": 3, "disagree": 0}, "mean_difference": 0.0967, "mean_absolute_difference_as_percent_of_the_mean_size": 17.4, "mean_absolute_difference_in_changes_between_members_as_percent_of_their_mean_size": 40.2}}}, {"quantity": "the largest rise on the whole way from the reactants to the products, any desorption included, in eV", "methods_and_checks": ["A model of a step in thermal atomic layer etching. Materials and reagents are varied systematically, so this pair needn't be a known or workable etch. A star marks what is bound to the surface. Each gas is the one written molecule, though some would condense or form dimers, as those of Al and Ga do strongly. Plane-wave PAW DFT on slabs in the DFT code, with no zero-point terms. A learned potential proposed the structures, r²SCAN+rVV10 converged them, and any other method is a single point on those. This sort missed our check against the temperatures at which chlorosilanes begin to exchange Cl for F on fluoride powders, which tests only an order. Over 14 cases, the path's highest point over the free reagent in r²SCAN+rVV10 put 16 of 22 like pairs (73%) in the measured order, where the mark was 75% and chance gives 50%. No other reagent or sort of surface was tested. Si(CH₃)₄, which doesn't react, lay above SiCl₄ on 5 of the 5 fluorides that have both values, where the mark was 5 of 6. No single step's measured barrier was found. RPBE has no dispersion term, so can put a state that dispersion binds, as it does a large adsorbed molecule, far too high. The methods' agreement is therefore also counted without it. A search with twice the effort and another seed led DFT to a highest saddle or a product over 0.1 eV lower in 8 of 28 repeated cases (by up to 1.19 eV), and to another sort of outcome in 3. On bare oxides alone, it found a lower one in 4 of 7. "]}, {"quantity": "the saddle's energy from the gas, in eV", "methods_and_checks": ["A model of a step in thermal atomic layer etching. Materials and reagents are varied systematically, so this pair needn't be a known or workable etch. A star marks what is bound to the surface. Each gas is the one written molecule, though some would condense or form dimers, as those of Al and Ga do strongly. Plane-wave PAW DFT on slabs in the DFT code, with no zero-point terms. A learned potential proposed the structures, r²SCAN+rVV10 converged them, and any other method is a single point on those. This sort missed our check against the temperatures at which chlorosilanes begin to exchange Cl for F on fluoride powders, which tests only an order. Over 14 cases, the path's highest point over the free reagent in r²SCAN+rVV10 put 16 of 22 like pairs (73%) in the measured order, where the mark was 75% and chance gives 50%. No other reagent or sort of surface was tested. Si(CH₃)₄, which doesn't react, lay above SiCl₄ on 5 of the 5 fluorides that have both values, where the mark was 5 of 6. No single step's measured barrier was found. RPBE has no dispersion term, so can put a state that dispersion binds, as it does a large adsorbed molecule, far too high. The methods' agreement is therefore also counted without it. A search with twice the effort and another seed led DFT to a highest saddle or a product over 0.1 eV lower in 8 of 28 repeated cases (by up to 1.19 eV), and to another sort of outcome in 3. On bare oxides alone, it found a lower one in 4 of 7. "]}, {"quantity": "the adsorption energy, in eV", "methods_and_checks": ["A model of a step in thermal atomic layer etching. Materials and reagents are varied systematically, so this pair needn't be a known or workable etch. A star marks what is bound to the surface. Each gas is the one written molecule, though some would condense or form dimers, as those of Al and Ga do strongly. Plane-wave PAW DFT on slabs in the DFT code, with no zero-point terms. A learned potential proposed the structures, r²SCAN+rVV10 converged them, and any other method is a single point on those. This sort missed our check against the temperatures at which chlorosilanes begin to exchange Cl for F on fluoride powders, which tests only an order. Over 14 cases, the path's highest point over the free reagent in r²SCAN+rVV10 put 16 of 22 like pairs (73%) in the measured order, where the mark was 75% and chance gives 50%. No other reagent or sort of surface was tested. Si(CH₃)₄, which doesn't react, lay above SiCl₄ on 5 of the 5 fluorides that have both values, where the mark was 5 of 6. No single step's measured barrier was found. RPBE has no dispersion term, so can put a state that dispersion binds, as it does a large adsorbed molecule, far too high. The methods' agreement is therefore also counted without it. A search with twice the effort and another seed led DFT to a highest saddle or a product over 0.1 eV lower in 8 of 28 repeated cases (by up to 1.19 eV), and to another sort of outcome in 3. On bare oxides alone, it found a lower one in 4 of 7. "], "members": [{"member": "GaF₃(01-12) at its fivefold site", "note": "F* + AlCl(CH₃)₂ → Cl* + AlF(CH₃)₂. The gas is bound as an adduct, by its Al to the surface's F. Once the gas had left, the ligand moved to another atom. The forms with several ligands are from one search alone. Its starting surface may be metastable. Its own record lists a doubt.", "r²SCAN+rVV10": -2.36, "HSE06-D3(BJ)": -2.23, "rev-vdW-DF2": -2.01, "RPBE": -0.97, "ωB97M-V": -2.31}, {"member": "HfF₄(100)", "note": "F* + AlCl(CH₃)₂ → Cl* + AlF(CH₃)₂. The gas is bound as an adduct, by its Al to the surface's F. The forms with several ligands are from one search alone. Its starting surface lies 0.1 eV above its lowest form. Its starting surface may be metastable. Its own record lists a doubt. In the adsorbed complex one of the surface's F atoms has also moved 1.7 Å, and bonded to the reacting atom, from which the gas itself lies 6 Å away.", "r²SCAN+rVV10": -2.01, "HSE06-D3(BJ)": -1.89, "rev-vdW-DF2": -1.58, "RPBE": -0.36, "ωB97M-V": -2.09}, {"member": "InF₃(01-12)", "note": "F* + AlCl(CH₃)₂ → Cl* + AlF(CH₃)₂. The gas is bound as an adduct, by its Al to the surface's F. Once the gas had left, the ligand moved to another atom. The forms with several ligands are from one search alone. Its starting surface may be metastable. Its own record lists a doubt.", "r²SCAN+rVV10": -2.38, "HSE06-D3(BJ)": -2.2, "rev-vdW-DF2": -2.02, "RPBE": -0.63, "ωB97M-V": -2.31}, {"member": "LaF₃(0001)", "note": "F* + AlCl(CH₃)₂ → Cl* + AlF(CH₃)₂. The gas is bound as an adduct, by its Al to the surface's F. The forms with several ligands are from one search alone. Its own record lists a doubt.", "r²SCAN+rVV10": -1.89, "HSE06-D3(BJ)": -1.97, "rev-vdW-DF2": -1.58, "RPBE": -0.53, "ωB97M-V": -1.89}, {"member": "ScF₃(100) at its fivefold site", "note": "F* + AlCl(CH₃)₂ → Cl* + AlF(CH₃)₂. The gas is bound as an adduct, by its Al to the surface's F. The forms with several ligands are from one search alone. Its starting surface may be metastable. Its own record lists a doubt.", "r²SCAN+rVV10": -2.4, "HSE06-D3(BJ)": -2.28, "rev-vdW-DF2": -1.97, "RPBE": -0.96, "ωB97M-V": -2.37}, {"member": "fluorinated monoclinic HfO₂(-111), with 18.3 F per nm²", "note": "F* + AlCl(CH₃)₂ → Cl* + AlF(CH₃)₂. The gas is bound as an adduct, by its Al to the surface's F. The forms with several ligands are from one search alone. Before this step the metal atom has already moved 2.8 Å from its site. Its own record lists a doubt.", "r²SCAN+rVV10": -1.34, "HSE06-D3(BJ)": -1.39, "rev-vdW-DF2": -1.16, "RPBE": -0.33, "ωB97M-V": -1.32}, {"member": "fluorinated monoclinic ZrO₂(-111), with 18.0 F per nm²", "note": "F* + AlCl(CH₃)₂ → Cl* + AlF(CH₃)₂. The gas is bound as an adduct, by its Al to the surface's F. Once the gas had left, the ligand moved to another atom. The forms with several ligands are from one search alone. Its starting surface may be metastable. Its own record lists a doubt.", "r²SCAN+rVV10": -1.46, "HSE06-D3(BJ)": -1.53, "rev-vdW-DF2": -1.17, "RPBE": 0.0, "ωB97M-V": -1.5}, {"member": "fluorinated α-Al₂O₃(0001), with 15.3 F per nm²", "note": "F* + AlCl(CH₃)₂ → Cl* + AlF(CH₃)₂. The forms with several ligands are from one search alone. Its own record lists a doubt.", "r²SCAN+rVV10": -0.41, "HSE06-D3(BJ)": -0.52, "rev-vdW-DF2": -0.36, "RPBE": 0.25, "ωB97M-V": -0.45}, {"member": "fluorinated β-Ga₂O₃(010), with 11.6 F per nm²", "note": "No reliable value was found."}, {"member": "α-AlF₃(01-12) at its fivefold site", "note": "F* + AlCl(CH₃)₂ → Cl* + AlF(CH₃)₂. The gas is bound as an adduct, by its Al to the surface's F. Once the gas had left, the ligand moved to another atom. The forms with several ligands are from one search alone. Its starting surface may be metastable. Its own record lists a doubt.", "r²SCAN+rVV10": -2.25, "HSE06-D3(BJ)": -2.16, "rev-vdW-DF2": -1.92, "RPBE": -0.95, "ωB97M-V": -2.19}, {"member": "α-AlF₃(01-12) at its sixfold site", "note": "F* + AlCl(CH₃)₂ → Cl* + AlF(CH₃)₂. The gas is bound as an adduct, by its Al to the surface's F. Once the gas had left, the ligand moved to another atom. The forms with several ligands are from one search alone. Its starting surface may be metastable.", "r²SCAN+rVV10": -2.28, "HSE06-D3(BJ)": -2.21, "rev-vdW-DF2": -1.96, "RPBE": -0.98, "ωB97M-V": -2.23}, {"member": "α-AlF₃(01-12) with one added AlF₃ unit", "note": "F* + AlCl(CH₃)₂ → Cl* + AlF(CH₃)₂. The gas is bound as an adduct, by its Al to the surface's F. The forms with several ligands are from one search alone. Its starting surface lies 0.1 eV above its lowest form. Its starting surface may be metastable.", "r²SCAN+rVV10": -2.3, "HSE06-D3(BJ)": -2.24, "rev-vdW-DF2": -2.0, "RPBE": -1.04, "ωB97M-V": -2.25}, {"member": "β-ZrF₄(100)", "note": "F* + AlCl(CH₃)₂ → Cl* + AlF(CH₃)₂. The gas is bound as an adduct, by its Al to the surface's F. The forms with several ligands are from one search alone. Its starting surface lies 0.1 eV above its lowest form. Its starting surface may be metastable. Its own record lists a doubt.", "r²SCAN+rVV10": -1.73, "HSE06-D3(BJ)": -1.69, "rev-vdW-DF2": -1.44, "RPBE": -0.34, "ωB97M-V": -1.75}, {"member": "β-ZrF₄(100) with one added ZrF₄ unit", "note": "F* + AlCl(CH₃)₂ → Cl* + AlF(CH₃)₂. The gas is bound as an adduct, by its Al to the surface's F. The forms with several ligands are from one search alone. Its own record lists a doubt.", "r²SCAN+rVV10": -1.75, "HSE06-D3(BJ)": -1.67, "rev-vdW-DF2": -1.42, "RPBE": -0.42, "ωB97M-V": -1.72}], "agreement": {"margin": 0.03, "all methods but RPBE": {"on_each_member's_sign": {"agree": 13, "disagree": 0}, "on_each_pair's_order": {"agree": 64, "disagree": 4, "too_close_to_tell": 10}}, "all methods": {"on_each_member's_sign": {"agree": 11, "disagree": 1, "too_close_to_tell": 1}, "on_each_pair's_order": {"agree": 57, "disagree": 10, "too_close_to_tell": 11}}, "HSE06-D3(BJ) against r²SCAN+rVV10": {"on_each_member's_sign": {"agree": 13, "disagree": 0}, "on_each_pair's_order": {"agree": 68, "disagree": 2, "too_close_to_tell": 8}, "mean_difference": 0.0446, "mean_absolute_difference_as_percent_of_the_mean_size": 4.9, "mean_absolute_difference_in_changes_between_members_as_percent_of_their_mean_size": 17.5}, "rev-vdW-DF2 against r²SCAN+rVV10": {"on_each_member's_sign": {"agree": 13, "disagree": 0}, "on_each_pair's_order": {"agree": 66, "disagree": 1, "too_close_to_tell": 11}, "mean_difference": 0.305, "mean_absolute_difference_as_percent_of_the_mean_size": 16.2, "mean_absolute_difference_in_changes_between_members_as_percent_of_their_mean_size": 17.1}, "ωB97M-V against r²SCAN+rVV10": {"on_each_member's_sign": {"agree": 13, "disagree": 0}, "on_each_pair's_order": {"agree": 73, "disagree": 0, "too_close_to_tell": 5}, "mean_difference": 0.0138, "mean_absolute_difference_as_percent_of_the_mean_size": 2.2, "mean_absolute_difference_in_changes_between_members_as_percent_of_their_mean_size": 8.7}, "RPBE against r²SCAN+rVV10": {"on_each_member's_sign": {"agree": 11, "disagree": 1, "too_close_to_tell": 1}, "on_each_pair's_order": {"agree": 57, "disagree": 8, "too_close_to_tell": 13}, "mean_difference": 1.33, "mean_absolute_difference_as_percent_of_the_mean_size": 70.4, "mean_absolute_difference_in_changes_between_members_as_percent_of_their_mean_size": 46.9}}}, {"quantity": "the reaction energy, in eV", "methods_and_checks": ["A model of a step in thermal atomic layer etching. Materials and reagents are varied systematically, so this pair needn't be a known or workable etch. A star marks what is bound to the surface. Each gas is the one written molecule, though some would condense or form dimers, as those of Al and Ga do strongly. Plane-wave PAW DFT on slabs in the DFT code, with no zero-point terms. A learned potential proposed the structures, r²SCAN+rVV10 converged them, and any other method is a single point on those. This sort missed our check against the temperatures at which chlorosilanes begin to exchange Cl for F on fluoride powders, which tests only an order. Over 14 cases, the path's highest point over the free reagent in r²SCAN+rVV10 put 16 of 22 like pairs (73%) in the measured order, where the mark was 75% and chance gives 50%. No other reagent or sort of surface was tested. Si(CH₃)₄, which doesn't react, lay above SiCl₄ on 5 of the 5 fluorides that have both values, where the mark was 5 of 6. No single step's measured barrier was found. RPBE has no dispersion term, so can put a state that dispersion binds, as it does a large adsorbed molecule, far too high. The methods' agreement is therefore also counted without it. A search with twice the effort and another seed led DFT to a highest saddle or a product over 0.1 eV lower in 8 of 28 repeated cases (by up to 1.19 eV), and to another sort of outcome in 3. On bare oxides alone, it found a lower one in 4 of 7. "], "members": [{"member": "GaF₃(01-12) at its fivefold site", "note": "F* + AlCl(CH₃)₂ → Cl* + AlF(CH₃)₂. Once the gas had left, the ligand moved to another atom. The forms with several ligands are from one search alone. Its starting surface may be metastable. Other bonds changed too, so its value isn't this step's."}, {"member": "HfF₄(100)", "note": "F* + AlCl(CH₃)₂ → Cl* + AlF(CH₃)₂. Its starting surface may be metastable. The surfaces before and after are each in the lowest form that was found with the ligand on that atom, and not the path's own. Its own record lists a doubt.", "r²SCAN+rVV10": 0.38, "rev-vdW-DF2": 0.35, "RPBE": 0.59, "HSE06-D3(BJ)": 0.35, "ωB97M-V": 0.37}, {"member": "InF₃(01-12)", "note": "F* + AlCl(CH₃)₂ → Cl* + AlF(CH₃)₂. Once the gas had left, the ligand moved to another atom. A first search with the ligand held on the reacting atom put it 0.1 eV higher in r²SCAN+rVV10. The forms with several ligands are from one search alone. Its starting surface may be metastable. Its own record lists a doubt.", "r²SCAN+rVV10": -0.23, "HSE06-D3(BJ)": -0.26, "rev-vdW-DF2": -0.3, "RPBE": -0.04, "ωB97M-V": -0.24}, {"member": "LaF₃(0001)", "note": "F* + AlCl(CH₃)₂ → Cl* + AlF(CH₃)₂. The forms with several ligands are from one search alone. Its own record lists a doubt.", "r²SCAN+rVV10": -0.33, "HSE06-D3(BJ)": -0.41, "rev-vdW-DF2": -0.31, "RPBE": -0.11, "ωB97M-V": -0.4}, {"member": "ScF₃(100) at its fivefold site", "note": "F* + AlCl(CH₃)₂ → Cl* + AlF(CH₃)₂. The forms with several ligands are from one search alone. Its starting surface may be metastable. Other bonds changed too, so its value isn't this step's."}, {"member": "fluorinated monoclinic HfO₂(-111), with 18.3 F per nm²", "note": "F* + AlCl(CH₃)₂ → Cl* + AlF(CH₃)₂. The forms with several ligands are from one search alone. Before this step the metal atom has already moved 2.8 Å from its site. Its own record lists a doubt.", "r²SCAN+rVV10": -0.04, "HSE06-D3(BJ)": -0.11, "rev-vdW-DF2": -0.08, "RPBE": 0.09, "ωB97M-V": -0.06}, {"member": "fluorinated monoclinic ZrO₂(-111), with 18.0 F per nm²", "note": "F* + AlCl(CH₃)₂ → Cl* + AlF(CH₃)₂. Once the gas had left, the ligand moved to another atom. The forms with several ligands are from one search alone. Its starting surface may be metastable. It's to the product of this one path. Its own record lists a doubt.", "r²SCAN+rVV10": 0.15, "HSE06-D3(BJ)": 0.02, "rev-vdW-DF2": 0.1, "RPBE": 0.26, "ωB97M-V": 0.13}, {"member": "fluorinated α-Al₂O₃(0001), with 15.3 F per nm²", "note": "F* + AlCl(CH₃)₂ → Cl* + AlF(CH₃)₂. The forms with several ligands are from one search alone. The surface after is in the lowest form that was found with the ligand on that atom, and not the path's own. r²SCAN+rVV10 chose that product, and in RPBE the path's own is lower. Its own record lists a doubt.", "r²SCAN+rVV10": 1.22, "rev-vdW-DF2": 1.11, "RPBE": 1.38, "HSE06-D3(BJ)": 1.05, "ωB97M-V": 1.12}, {"member": "fluorinated β-Ga₂O₃(010), with 11.6 F per nm²", "note": "F* + AlCl(CH₃)₂ → Cl* + AlF(CH₃)₂. Once the gas had left, the ligand moved to another atom. A first search with the ligand held on the reacting atom put it 1.3 eV higher in r²SCAN+rVV10. It's on the prepared surface, which can rebuild to a lower form. The forms with several ligands are from one search alone. Its starting surface may be metastable. Its own record lists a doubt.", "r²SCAN+rVV10": -0.55, "HSE06-D3(BJ)": -0.6, "rev-vdW-DF2": -0.58, "RPBE": -0.4, "ωB97M-V": -0.6}, {"member": "α-AlF₃(01-12) at its fivefold site", "note": "F* + AlCl(CH₃)₂ → Cl* + AlF(CH₃)₂. Once the gas had left, the ligand moved to another atom. The forms with several ligands are from one search alone. Its starting surface may be metastable. Other bonds changed too, so its value isn't this step's."}, {"member": "α-AlF₃(01-12) at its sixfold site", "note": "F* + AlCl(CH₃)₂ → Cl* + AlF(CH₃)₂. Once the gas had left, the ligand moved to another atom. A first search with the ligand held on the reacting atom put it 1.0 eV higher in r²SCAN+rVV10. The forms with several ligands are from one search alone. Its starting surface may be metastable.", "r²SCAN+rVV10": 0.15, "HSE06-D3(BJ)": 0.11, "rev-vdW-DF2": 0.12, "RPBE": 0.24, "ωB97M-V": 0.1}, {"member": "α-AlF₃(01-12) with one added AlF₃ unit", "note": "F* + AlCl(CH₃)₂ → Cl* + AlF(CH₃)₂. Its starting surface may be metastable. The surfaces before and after are each in the lowest form that was found with the ligand on that atom, and not the path's own. In that form the metal atom has moved by 4.8 Å, and the value includes that.", "r²SCAN+rVV10": 0.31, "rev-vdW-DF2": 0.24, "RPBE": 0.34, "HSE06-D3(BJ)": 0.22, "ωB97M-V": 0.27}, {"member": "β-ZrF₄(100)", "note": "F* + AlCl(CH₃)₂ → Cl* + AlF(CH₃)₂. Its starting surface may be metastable. The surfaces before and after are each in the lowest form that was found with the ligand on that atom, and not the path's own. Its own record lists a doubt.", "r²SCAN+rVV10": 0.38, "rev-vdW-DF2": 0.35, "RPBE": 0.58, "HSE06-D3(BJ)": 0.34, "ωB97M-V": 0.38}, {"member": "β-ZrF₄(100) with one added ZrF₄ unit", "note": "F* + AlCl(CH₃)₂ → Cl* + AlF(CH₃)₂. The forms with several ligands are from one search alone. The surface after is in the lowest form that was found with the ligand on that atom, and not the path's own. Its own record lists a doubt.", "r²SCAN+rVV10": 0.07, "rev-vdW-DF2": 0.01, "RPBE": 0.1, "HSE06-D3(BJ)": -0.01, "ωB97M-V": 0.08}], "agreement": {"margin": 0.03, "all methods but RPBE": {"on_each_member's_sign": {"agree": 9, "disagree": 0, "too_close_to_tell": 2}, "on_each_pair's_order": {"agree": 50, "disagree": 0, "too_close_to_tell": 5}}, "all methods": {"on_each_member's_sign": {"agree": 8, "disagree": 1, "too_close_to_tell": 2}, "on_each_pair's_order": {"agree": 49, "disagree": 0, "too_close_to_tell": 6}}, "rev-vdW-DF2 against r²SCAN+rVV10": {"on_each_member's_sign": {"agree": 10, "disagree": 0, "too_close_to_tell": 1}, "on_each_pair's_order": {"agree": 52, "disagree": 0, "too_close_to_tell": 3}, "mean_difference": -0.0455, "mean_absolute_difference_as_percent_of_the_mean_size": 14.2, "mean_absolute_difference_in_changes_between_members_as_percent_of_their_mean_size": 7.1}, "HSE06-D3(BJ) against r²SCAN+rVV10": {"on_each_member's_sign": {"agree": 9, "disagree": 0, "too_close_to_tell": 2}, "on_each_pair's_order": {"agree": 52, "disagree": 0, "too_close_to_tell": 3}, "mean_difference": -0.0736, "mean_absolute_difference_as_percent_of_the_mean_size": 21.3, "mean_absolute_difference_in_changes_between_members_as_percent_of_their_mean_size": 9.5}, "ωB97M-V against r²SCAN+rVV10": {"on_each_member's_sign": {"agree": 11, "disagree": 0}, "on_each_pair's_order": {"agree": 52, "disagree": 0, "too_close_to_tell": 3}, "mean_difference": -0.0327, "mean_absolute_difference_as_percent_of_the_mean_size": 10.0, "mean_absolute_difference_in_changes_between_members_as_percent_of_their_mean_size": 7.3}, "RPBE against r²SCAN+rVV10": {"on_each_member's_sign": {"agree": 10, "disagree": 1}, "on_each_pair's_order": {"agree": 52, "disagree": 0, "too_close_to_tell": 3}, "mean_difference": 0.138, "mean_absolute_difference_as_percent_of_the_mean_size": 39.9, "mean_absolute_difference_in_changes_between_members_as_percent_of_their_mean_size": 15.3}}}]}